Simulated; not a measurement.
{"subject": "4H-SiC with Be on 1.56% of the Si sites (7.6×10²⁰ cm⁻³)", "series": ["Dopants on 1.56% of the Si sites of 4H-SiC (7.6×10²⁰ cm⁻³)", "Be on Si in 4H-SiC"], "host": {"name": "4H-SiC", "space_group": "P6_3mc", "conventional_vectors_ang": {"a": [1.539, -2.665, 0.0], "b": [-3.078, 0.0, 0.0], "c": [0.0, 0.0, -10.077]}, "about": "Its lattice was relaxed beforehand in our DFT code, with r²SCAN.", "conduction_edge_at": "M", "valence_edge_at": "Γ"}, "cell": {"about": "One neutral dopant in a periodic cell with the undoped lattice, so the dopants form an ordered array, all of them substitutional, with no pairs, clusters or compensating defects. It doesn't show whether so much can be dissolved, or how much of it would be active in a real sample. In particular, one neutral dopant can't form a negative DX centre by taking another's electron.", "formula": "Si63C64Be", "nearest_dopants_apart_ang": 10.1, "vectors_ang": [[0.0, 0.0, 10.077], [12.311, 0.0, 0.0], [-6.156, 10.662, 0.0]]}, "structure": {"method": "r²SCAN in VASP 6.6.1 (our patched build), on a k-mesh of 3×3×3, through Γ, with our own optimiser. PBEsol first relaxed 12 starts with no symmetry in a cell of 72 atoms: the dopant on each of the 2 distinct sites, and on the best one or two, with its neighbours moved out or in, with a bond broken in either of two ways, and shaken. r²SCAN then relaxed the lowest few there, each with the symmetry that it nearly had, and the best once more with no symmetry and a bond stretched. The lowest, and up to three others that might be lower at this concentration, were then relaxed in this cell. A form with less symmetry is taken only if it's lower by about 0.03 eV. In r²SCAN, a dopant whose valence differs from the replaced atom's began with a moment, and unless one is given lost it, or was lower without it. A hybrid's own relaxation, which wasn't run, might trap a carrier that this leaves free. On a k-mesh of 4×4×4, shifted off Γ, the best form's forces were large, so it was relaxed again there. The other forms' energies are from before that, on the first mesh.", "site": "Si 2b, beside 4 C (hexagonal)", "point_group": "3m", "keeps_the_site's_symmetry": true, "dopant's_move_ang": 0.08, "bonds_ang": ["C 1.807", "C 1.951", "C 1.951", "C 1.951"], "moment_bohr_magnetons": 1.09, "the_replaced_atom's_bonds_ang": ["C 1.886", "C 1.886", "C 1.886", "C 1.895"], "atoms_near_the_dopant_ang": ["Be 0.000 0.000 0.000", "C 0.000 0.000 1.807", "C 1.566 0.904 -0.734", "C -1.566 0.904 -0.734", "C 0.000 -1.808 -0.734", "Si 1.515 0.875 2.422", "Si -1.515 0.875 2.422", "Si 0.000 -1.749 2.422", "Si -1.522 2.644 -0.079", "Si 1.529 -2.641 -0.079", "Si 3.051 -0.004 -0.079", "Si 1.523 2.644 -0.079", "Si -3.051 -0.004 -0.079", "Si -1.529 -2.641 -0.079", "Si 1.529 0.883 -2.587", "Si -1.529 0.883 -2.587", "Si 0.000 -1.765 -2.587", "C -1.537 2.665 1.811", "C 1.540 -2.664 1.811", "C 3.077 -0.001 1.811", "C 1.537 2.665 1.811", "C -3.077 -0.001 1.811", "C -1.540 -2.664 1.811", "C 0.000 3.556 -0.716", "C 3.080 -1.778 -0.716", "C -3.080 -1.778 -0.716", "C 1.540 -0.889 -3.231", "C 0.000 1.778 -3.231", "C -1.540 -0.889 -3.231"], "other_forms": [{"energy_over_it_eV": 0.06, "site": "Si 2a, beside 4 C (quasi-cubic)", "point_group": "3m", "keeps_the_site's_symmetry": true, "dopant's_move_ang": 0.06, "bonds_ang": ["C 1.835", "C 1.934", "C 1.934", "C 1.934"]}], "notes": ["Another site or form lies close, and the other methods might prefer it."]}, "lattice_strain": {"method": "r²SCAN in VASP 6.6.1 (our patched build): the doped cell's stress, less the undoped cell's and corrected for the plane waves' cutoff and the forces left on its atoms, over the host's stiffness. This is the strain that would free the cell, to first order, averaged over the dopant's orientations. It includes the free carriers' own effect. The bands below are at the undoped lattice, and the gap's further change is the undoped host's under this strain, in r²SCAN.", "known_error": "Against measured lattices, for 17 dopants in Si, Ge, diamond, GaAs, GaSb and two oxides, the median error in the strain over the dopants' density was 0.25 Å³, or 9%, with every sign right, which passed our check. In those oxides, Nb's in SrTiO₃ was 1% too large, and Sn's in In₂O₃ 37% too small. It has no layered host.", "mean_linear_strain_percent": -0.022, "by_axis_percent": {"across c": -0.062, "along c": 0.058}, "linear_strain_over_the_dopants'_density_ang3": -0.29, "gap's_further_change_eV": -0.007}, "bands": {"method": "Each method is a self-consistent run in VASP 6.6.1 (our patched build) on the structure above, with a Gaussian smearing of 0.08 eV and no spin–orbit coupling. Our own script unfolds its orbitals by projecting them on the host's Bloch states. A doped cell's band edge is where most of the weight of the host's edge state has gone, so the dopant's own states may lie in the gap beyond it. Where the dopant splits degenerate states, an edge or valley is the mean of those that fold onto one k-point of the cell. Changes are from the same cell with no dopant, and an edge's own shift is against the mean potential at the cores of the host's atoms beyond the dopant's neighbours. A share on an atom is that of the weight within all the atoms' spheres. Carriers count as free where over half of their orbital (or 35%, if that gives a whole number of them) lies on the host's few states nearest the edge, or nearly all on its nearest dozen, and the edge itself holds some. Two filled orbitals that share one such state evenly count as one. The plane waves reach 430 eV, with the PAW files Be_GW, C_GW and Si_GW. Levels are from the doped cell's valence edge, and their ranges are over the k-points that were run. The dopant's own are the states with over a quarter of their weight on it, within the energies that were looked at. For these levels, an edge that isn't well defined is taken as the undoped cell's, aligned by the potential at the cores, or, in a cell with no free carriers or partly filled band, as its lowest empty level, if that is higher.", "known_error": "Which of a dopant's carriers are bound, and its own levels, weren't checked against measurements, and one dopant in a cell can't be a mixture of charge states. Mo on 6.25% of In₂O₃'s In sites has no free electrons here in HSE06, though measured Mo-doped films have 2 to 5×10²⁰ cm⁻³. In our tests on F in ZnO and Al in Si, a cutoff of 620 eV with finer grids moved the meta-GGAs' change of gap, Fermi level and mass by at most 1%. For Al in 54 atoms of Si, a finer k-mesh moved HSE06's by 3%, 1% and under 1%. The array's shape matters. For 147 dopants in two shapes of cell, scaled to one concentration, r²SCAN's change of gap differed by a median of 0.012 eV (28% of it), and for one in ten by over 0.04 eV, or more than its own size.", "HSE06, a screened hybrid": {"k_mesh": "2×2×2, shifted off Γ", "spin": "It was started with a moment, and the array's moments are all parallel. An edge's level is the two spins' mean.", "outcome": "The dopant mixes so strongly with the host's valence band that its holes are neither clearly free nor clearly bound, so they are given no number, Fermi level or mass.", "moment_bohr_magnetons": {"cell": 1.99, "in_the_dopant's_sphere": 0.09, "in_its_neighbours'": 0.67}, "undoped_gap_eV": 3.136, "conduction_edge": {"shift_eV": 0.062, "weight_kept_percent": 99, "on_the_dopant_percent": 0.2, "minority_spin_over_majority_eV": 0.011}, "valence_edge": {"note": "It isn't well defined, since the dopant spreads its weight over levels that lie well apart.", "split_in_the_minority_spin_between": [{"shift_eV": -0.112, "weight_percent": 67}, {"shift_eV": 0.722, "weight_percent": 31}]}, "gap_between_the_cell's_filled_and_empty_bands_at_the_k_points_run_eV": 0.198, "impurity_bands_in_the_gap": [{"spin": "minority", "range_at_its_few_k_points_eV": [0.22, 0.72], "on_the_dopant_percent": 10, "on_its_neighbours_percent": 42, "can_hold_electrons": 1}, {"spin": "minority", "mean_eV": 0.65, "range_eV": [0.63, 0.72], "filled_percent": 0, "on_the_dopant_percent": 9, "on_its_neighbours_percent": 39, "can_hold_electrons": 1}], "energies_looked_at_eV": [-1.0, 6.7], "notes": ["Its k-mesh is too coarse to give a wide band's mean level or filling, and may part one such band into several entries."]}, "r²SCAN, a meta-GGA": {"k_mesh": "4×4×4, shifted off Γ", "spin": "It was started with a moment, and the array's moments are all parallel. An edge's level is the two spins' mean.", "outcome": "The dopant mixes so strongly with the host's valence band that its holes are neither clearly free nor clearly bound, so they are given no number, Fermi level or mass.", "moment_bohr_magnetons": {"cell": 1.09, "in_the_dopant's_sphere": 0.05, "in_its_neighbours'": 0.37}, "undoped_gap_eV": 2.605, "conduction_edge": {"shift_eV": 0.075, "weight_kept_percent": 99, "on_the_dopant_percent": 0.1, "minority_spin_over_majority_eV": 0.007}, "valence_edge": {"note": "It isn't well defined, since the dopant spreads its weight over levels that lie well apart.", "split_in_the_minority_spin_between": [{"shift_eV": -0.162, "weight_percent": 50}, {"shift_eV": 0.338, "weight_percent": 49}]}, "impurity_bands_in_the_gap": [{"spin": "minority", "mean_eV": 0.24, "range_eV": [0.16, 0.34], "filled_percent": 0, "on_the_dopant_percent": 7, "on_its_neighbours_percent": 34, "can_hold_electrons": 1}], "energies_looked_at_eV": [-1.1, 6.2]}, "TASK, a meta-GGA made for band gaps": {"k_mesh": "4×4×4, shifted off Γ", "spin": "It was started with a moment, and the array's moments are all parallel. An edge's level is the two spins' mean.", "outcome": "The dopant mixes so strongly with the host's valence band that its holes are neither clearly free nor clearly bound, so they are given no number, Fermi level or mass.", "moment_bohr_magnetons": {"cell": 1.05, "in_the_dopant's_sphere": 0.04, "in_its_neighbours'": 0.37}, "undoped_gap_eV": 2.955, "conduction_edge": {"shift_eV": 0.077, "weight_kept_percent": 99, "on_the_dopant_percent": 0.1, "minority_spin_over_majority_eV": 0.005}, "valence_edge": {"note": "It isn't well defined, since the dopant spreads its weight over levels that lie well apart.", "split_in_the_minority_spin_between": [{"shift_eV": -0.175, "weight_percent": 48}, {"shift_eV": 0.338, "weight_percent": 51}]}, "impurity_bands_in_the_gap": [{"spin": "minority", "mean_eV": 0.23, "range_eV": [0.14, 0.34], "filled_percent": 0, "on_the_dopant_percent": 6, "on_its_neighbours_percent": 34, "can_hold_electrons": 1}], "energies_looked_at_eV": [-1.2, 6.5]}, "LAK, a meta-GGA made for gaps and bonding": {"k_mesh": "4×4×4, shifted off Γ", "spin": "It was started with a moment, and the array's moments are all parallel. An edge's level is the two spins' mean.", "outcome": "The dopant mixes so strongly with the host's valence band that its holes are neither clearly free nor clearly bound, so they are given no number, Fermi level or mass.", "moment_bohr_magnetons": {"cell": 1.17, "in_the_dopant's_sphere": 0.05, "in_its_neighbours'": 0.4}, "undoped_gap_eV": 3.008, "conduction_edge": {"shift_eV": 0.073, "weight_kept_percent": 99, "on_the_dopant_percent": 0.1, "minority_spin_over_majority_eV": 0.004}, "valence_edge": {"note": "It isn't well defined, since the dopant spreads its weight over levels that lie well apart.", "split_in_the_minority_spin_between": [{"shift_eV": -0.161, "weight_percent": 51}, {"shift_eV": 0.361, "weight_percent": 48}]}, "impurity_bands_in_the_gap": [{"spin": "minority", "mean_eV": 0.26, "range_eV": [0.18, 0.36], "filled_percent": 0, "on_the_dopant_percent": 7, "on_its_neighbours_percent": 35, "can_hold_electrons": 1}], "energies_looked_at_eV": [-1.2, 6.6]}}, "run_times": ["PBEsol relaxation of a doped cell in VASP, 12 runs (72 atoms): 221 to 450 s each on 8 vCPUs (AMD EPYC, Intel Xeon).", "r²SCAN relaxation of a doped cell in VASP, 7 runs (72 to 128 atoms): 560 to 2,804 s each on 32 vCPUs (AMD EPYC, Intel Xeon).", "r²SCAN bands of the doped cell in VASP, 2 runs (128 atoms): 803 to 2,058 s each on 32 vCPUs (AMD EPYC, Intel Xeon).", "r²SCAN stress of the doped cell in VASP, 2 runs (128 atoms): 1,923 to 2,386 s each on 32 vCPUs (AMD EPYC).", "r²SCAN stress of the undoped cell in VASP (128 atoms): 677 s on 32 vCPUs (AMD EPYC).", "r²SCAN bands of the undoped cell in VASP (128 atoms): 853 s on 32 vCPUs (AMD EPYC).", "r²SCAN bands of the undoped cell with carriers in a uniform background in VASP (128 atoms): 439 s on 32 vCPUs (AMD EPYC).", "TASK bands of the doped cell in VASP (128 atoms): 1,627 s on 32 vCPUs (AMD EPYC).", "TASK bands of the undoped cell in VASP (128 atoms): 690 s on 32 vCPUs (AMD EPYC).", "TASK bands of the undoped cell with carriers in a uniform background in VASP (128 atoms): 710 s on 32 vCPUs (AMD EPYC).", "LAK bands of the doped cell in VASP (128 atoms): 1,596 s on 32 vCPUs (AMD EPYC).", "LAK bands of the undoped cell in VASP (128 atoms): 558 s on 32 vCPUs (AMD EPYC).", "LAK bands of the undoped cell with carriers in a uniform background in VASP (128 atoms): 695 s on 32 vCPUs (AMD EPYC).", "HSE06 bands of the doped cell in VASP (128 atoms): 9,354 s on 32 vCPUs (AMD EPYC).", "HSE06 bands of the undoped cell in VASP (128 atoms): 6,507 s on 32 vCPUs (AMD EPYC)."]}